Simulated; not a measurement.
{"formula": "Sr2GeS4", "space_group": "Pnma", "property": "refractive index and optical absorption", "method": {"name": "r²SCAN+rVV10 by independent particles, moved to HSE06's gap, without excitons, local fields, phonons or spin–orbit coupling", "program": "dft", "known_error": "In our tests on 54 crystals with direct gaps over 1.2 eV, it missed the refractive index measured below the gap by 3% on average, while Abbe numbers were about a quarter too high, and absorption near the edge was often only half the measured."}, "notes": ["The onsets share the error of HSE06's gap. In our tests on 150 semiconductors to which it gave 1 to 4 eV, HSE06 missed the measured gap by 0.3 eV on average, and was up to about 1 eV too narrow in ionic ones.", "Coordinates of k are in the reciprocal axes of the conventional cell.", "The remaining notes are on the crystal's structure and ground state.", "The gap in r²SCAN+rVV10 is typically 20 to 30% too narrow, by our tests."], "caution": "The crystal's structure or ground state is in some doubt; see the notes after the results.", "values": {"refractive_index_at_long_wavelengths": 2.04, "electronic_permittivity": 4.16, "refractive_index_at_589_nm": 2.11, "refractive_index_at_589_nm_by_polarisation": {"along a": 2.1, "along b": 2.1, "along c": 2.13}, "birefringence_at_long_wavelengths": 0.033, "birefringence_at_589_nm": 0.039, "abbe_number": 21, "onset_of_direct_absorption_at_1_per_μm_eV": 4.03, "onset_above_band_gap_eV": 0.3, "onset_of_direct_absorption_at_10_per_μm_eV": 4.24, "direct_absorption_at_589_nm_per_μm": 0, "efficiency_of_an_ideal_solar_cell_0.5_μm_thick_by_direct_absorption_percent": 0.1}, "structure": {"cell": {"a": 14.098, "b": 8.725, "c": 6.47}, "sites": [["Sr", "4a", 0, 0, 0], ["Sr", "4c", 0.223, 0.25, 0.4736], ["Ge", "4c", 0.4042, 0.25, 0.9071], ["S", "4c", 0.051, 0.25, 0.7221], ["S", "4c", 0.4089, 0.25, 0.247], ["S", "8d", 0.1706, 0.5491, 0.2709]], "relaxed_in": "r²SCAN+rVV10", "starting_structure": "a calculated one from the Open Quantum Materials Database"}, "ground_state": {"method": "r²SCAN+rVV10", "program": "dft", "energy_above_hull_meV_per_atom": 23, "magnetic_order": "none"}, "notes_on_the_results": {"notes": ["Every transition is moved up by 0.77 eV, which makes the least direct gap 3.73 eV, as in HSE06. That is also its band gap.", "The transition across r²SCAN+rVV10's least direct gap, at a point near k = (0, 0, 0.45), is weak: its Kane energy 2|p|²/m is 0.07 eV, as a mean over polarisations (0.00 along a, 0.21 along b and 0.00 along c). The first transition at that point whose mean Kane energy is 1 eV or more lies 0.60 eV higher.", "Direct absorption that is under 1 per μm, but can still matter in a thick piece, begins at the least direct gap of 3.73 eV.", "Some polarisation reaches 1 per μm at 3.96 eV, and at 4.10 eV all of them do, a spread of 0.14 eV. By axis, it is first reached at 3.96 eV along a, 3.97 eV along b and 4.10 eV along c.", "Up to 11 eV, the mean ε₂, smoothed by 0.1 eV, has peaks of 2.3 at 4.9 eV and 9.1 at 7.2 eV.", "The remaining notes are on the crystal's structure and ground state.", "The crystal lies 23 meV per atom above another structure of this formula, one from the Materials Project in space group P2_1/m."]}, "run_times": {"this_property": ["HSE06 single point with band energies (28 atoms, 8 k-points, bands at 6 k-points): 31 s on 32 vCPUs (AMD EPYC).", "r²SCAN+rVV10 single point with independent-particle optics (28 atoms, 24 k-points, 12-point k-mesh for the optics, 297 bands, k·p interpolation between the k-points): 52 s on 16 vCPUs (AMD EPYC).", "r²SCAN+rVV10 single point with independent-particle optics (28 atoms, 24 k-points, 1 k-point for the optics, 100 empty bands): 34 s on 16 vCPUs (AMD EPYC).", "Together these used 39 vCPU-minutes."]}}